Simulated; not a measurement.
{"formula": "Mg3WO6", "space_group": "R-3", "property": "point defect", "of": {"defect": "Mg on W's site", "site": ["W", "3a", 0, 0, 0]}, "method": {"name": "r²SCAN supercell at one k-point, searched from several starting structures in PBEsol, corrected for its size, and set against HSE06's band edges", "program": "VASP 6.6.1, with our DFT code for the band edges and the permittivity, and pydefect 0.10.1 for the correction"}, "notes": ["The band edges are HSE06's, by our DFT code, 4.8 eV apart. Aligned by the mean electrostatic potential, HSE06's valence-band top lies 0.76 eV below r²SCAN's, and its conduction-band bottom 0.40 eV above r²SCAN's, whose gap is 3.65 eV with the supercell's settings. These values leave out spin–orbit coupling, which narrows the ground state's gap by 0.10 eV. Unless it is said below, a deep level stays put while those edges move, so its depth changes by that edge's shift.", "Each charge's spin was chosen at a k-point that splits degenerate levels, and in PBEsol unless another came close there, so a higher one may be the true one. Only the nearest neighbours are listed, so longer bonds may be left out.", "The remaining notes are on the crystal's structure and ground state.", "In a wide-gap oxide of Ti, V, Nb, Ta, Mo or W, the gap in r²SCAN is typically 0 to 15% below the measured edge of absorption, by our tests.", "With spin–orbit coupling a gap in r²SCAN is usually too narrow, so it needn't be nearer the real one than the gap without."], "caution": "Some of these results are doubtful; see the notes after them.", "structure": {"cell": {"a": 8.619, "c": 10.155}, "sites": [["Mg", "18f", 0.0423, 0.2698, 0.2075], ["W", "3a", 0, 0, 0], ["W", "3b", 0, 0, 0.5], ["O", "18f", 0.0211, 0.1862, 0.8859], ["O", "18f", 0.0248, 0.1979, 0.3974]], "relaxed_in": "r²SCAN", "starting_structure": "a calculated one from the Alexandria database"}, "values": {"stable_charges": null, "transition_levels": null}, "ground_state": {"method": "r²SCAN", "program": "our DFT code", "energy_above_hull_meV_per_atom": 33, "magnetic_order": "none"}, "notes_on_the_results": {"notes": ["Charges from +2 to −4 were calculated, in a supercell of 80 atoms whose images lie 10.2 Å apart. There, at one mean-value k-point, away from Γ, VASP relaxed 31 defect structures with PBEsol, and then, with r²SCAN, the best at each charge that the defect held. A relaxation stops, often at its first step in the second functional, once it is predicted to gain under 4 meV more in the first or 8 meV in the second, and that gain is counted. One that runs out of steps may have up to 50 meV left. The size correction (after Kumagai and Oba) uses a static permittivity of 15 to 22 by axis. Of two sites it is on the one that is lowest at a charge of −4, by 0.62 eV in PBEsol. Its other charges were started only there, and on another site its levels may differ.", "The defect's levels aren't settled, since at a charge of +1 a run didn't finish or didn't settle.", "The study goes on without counting those runs of the defect, so none of the numbers below is settled. As the Fermi level rises through the gap, the defect's charge goes from +1 to −1, then −2, then −3, then −4. (+1/−1) isn't settled: at a charge of 0, a further hole may well be held like the one before it, but this method can't show by how much. Whatever that state's energy, the charges +1 and −1 cross 1.51 eV above the valence-band top and 3.30 eV below the conduction-band bottom, so the acceptor level is at least that deep. The charge of +1 may not be stable at all, since the state at a charge of 0 may lie lower. (−1/−2) lies 2.01 eV above the valence-band top and 2.80 eV below the conduction-band bottom. (−2/−3) isn't settled: it comes out 2.14 eV above the valence-band top and 2.67 eV below the conduction-band bottom, but would move towards the trapped hole's level by as much as that one is too deep. The crossing (−2/−4) doesn't depend on that, and lies 2.67 eV above the valence-band top. (−3/−4) lies 3.20 eV above the valence-band top and 1.61 eV below the conduction-band bottom: its hole traps itself on a single O (one with 4 Mg neighbours). That comes from the closed shell's own orbital, counted from the band edge, which avoids the self-interaction that spreads such a carrier. This level moves with that edge, so HSE06's shift is no part of its depth.", "At a charge of −4, it has 6 O at 2.07 Å, where W had 6 O at 1.91 Å. At a charge of −2, with two unpaired electrons and 88% of the atoms' spin on six O, it has 6 O at 2.02 Å, where W had 6 O at 1.91 Å. At a charge of −1, with one unpaired electron and 68% of the atoms' spin on two O, it has 6 O at 1.94 to 2.10 Å, where W had 6 O at 1.91 Å, and one O atom has moved 0.8 Å off its site, and two O have formed a bond of 1.55 Å. At a charge of +1, with three unpaired electrons and 87% of the atoms' spin on six O, it has 6 O at 1.92 to 2.08 Å, where W had 6 O at 1.91 Å, and one O atom has moved 1.6 Å off its site, and two O have formed a bond of 1.36 Å. At a charge of −3 the defect has the trapped hole. 71% of its orbital is on one O, with 9% on another O nearby. The first O's 4 bonds to Mg, of 1.90 to 2.07 Å, lengthen by between 0.06 and 0.11 Å.", "Formation energy, not settled: 5.56 eV with the Fermi level in mid-gap (5.61 eV at the valence-band top and −3.26 eV at the conduction-band bottom), under the conditions of growth that favour the defect most, with chemical potentials, counted from the elements at 0 K, of −4.85 eV for Mg and −6.68 eV for W, in equilibrium with O₂ gas at 1000 K and 1 bar, solid MgO from the Materials Project and solid MgWO₄ from the Materials Project. Under the conditions that favour it least, it costs 4.45 eV more. Where the energy is below zero, the defect would form until it had moved the Fermi level. These energies put the crystal 33 meV per atom above its competing phases of other formulas, so it is taken as level with them, which narrows the chemical potentials' range or fixes them.", "At a charge of −1 the defect can capture an electron from the conduction-band bottom, which frees 2.80 eV. Its luminescence isn't settled, since with the atoms held the charge of −2 didn't stay on the defect, so these numbers are only for information. The atoms then move, by 5.6 amu^½ Å in mass-weighted distance, and give 2.85 eV to phonons, which is more than that, so it gives off no light. Of that relaxation, 0.04 eV is the correction for the cell's size, mostly for the ions' polarisation beyond it. The motion and its forces are only those within the cell. By the forces that set off that motion, the phonons' mean energy is 17 meV, and so the Huang–Rhys factor is 173. The two states' parabolas cross 0.00 eV up, which is the classical barrier to capture without light. Any error in HSE06's gap passes into these energies.", "At a charge of +1 at least one starting structure didn't settle, or rearranged the whole cell, and is left out. The spin isn't settled, since with three unpaired electrons the charge of −1 lies only about 0.15 eV higher than with one.", "These further numbers aren't settled. A state at a charge of 0 isn't counted, since this method can't put a further, loosely held hole on the same footing as the trapped first one. If it is counted, then by r²SCAN's own states, at +2, +1, 0, −1, −2, −3 and −4, without the trapped one, the metastable (0/−1) lies 1.27 eV above the valence-band top."], "on_the_method": {"known_error": "This sort of defect wasn't checked systematically, but donors' levels deeper than 0.1 eV were 0.4 eV from measured ones on average, and anion vacancies' 0.6 eV; formation energies were 0.5 eV off for Schottky and Frenkel pairs, nearly all in halides, and a like calculation of neutral oxygen vacancies was 0.8 eV off."}}, "run_times": {"this_property": ["Our DFT code, r²SCAN single point (20 atoms, 54 k-points): 12 s on 4 vCPUs (AMD EPYC).", "Our DFT code, HSE06 single point with band energies (20 atoms, 3×3×3 k-mesh, bands at 5 k-points): 60 s on 16 vCPUs (AMD EPYC).", "Our DFT code, r²SCAN single point with band energies (20 atoms, 108 k-points, bands at 4 k-points): 12 s on 4 vCPUs (AMD EPYC).", "Our DFT code, r²SCAN DFPT Γ-point phonons, permittivity and Born charges with their ground state (20 atoms, 54 k-points, further k-points of its own for the field's response): 34 s on 16 vCPUs (AMD EPYC).", "pydefect, finite-size charge corrections, 40 runs: 2 to 5 s each on 4 vCPUs (Intel Xeon), summing to 1.8 min.", "Its runs, timed or not, include those on the perfect crystal, and any on an element, but not those behind its hull of competing phases."]}}